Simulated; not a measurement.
{"formula": "La4Pd12Ag", "space_group": "Im-3m", "property": "orbital make-up of the electronic states", "method": {"name": "r²SCAN, with Löwdin's projections of the states", "program": "our DFT code", "known_error": "In our tests on 61 crystals, our DFT code and VASP agreed within 0.05 eV on a centre and 1 point on a share nine times in ten, but another choice of orbitals often changes a share by 10 to 60% of itself, and typically moves a centre by 0.1 eV, or by 0.3 for an early metal's d and 0.7 for a metal's p."}, "notes": ["Our DFT code projects the states on free atoms' orbitals, made orthogonal by Löwdin's method, and our own script averages over energy, so counts and shares are approximate.", "A shell's centre is the mean energy of the middle 80% of its filled states, over all its element's atoms, and its marks are the means around their 10% and 90% points. Its count includes its share of the bonds, so a formally empty shell has one too.", "Energies are from the Fermi level, and states are counted down to −12 eV, or −17 for La 5d. A shell may have gaps between its marks, so its centre is a mean and needn't be a level. Weight in a distant band can pull a mark far out, and the centre too.", "Densities of states are of both spins, and are converged to about 5%, except beside narrow peaks and in dips. Those at the Fermi level are averaged over about 0.1 eV, so beside a steep edge they take in its tail.", "The d shell of La is wide enough to take in part of the neighbours' states, so its weight in the filled states and at the Fermi level can be too high.", "The f shell of La is empty in the free atom, so its count is mixed in from other states, and its weight in the filled states and at the Fermi level depends much on the projection."], "caution": "Some of these results are doubtful; see the notes after them.", "values": {"filled_shells": {"La 5d": {"electrons_per_atom": 2.0, "centre_eV": -2.99, "lower_mark_eV": -4.6, "upper_mark_eV": -0.7}, "La 4f": {"electrons_per_atom": 0.2, "centre_eV": -2.51, "lower_mark_eV": -4.1, "upper_mark_eV": -1.0}, "Pd 4d": {"electrons_per_atom": 9.3, "centre_eV": -2.88, "lower_mark_eV": -4.4, "upper_mark_eV": -1.4}, "Ag 4d": {"electrons_per_atom": 9.8, "centre_eV": -4.8, "lower_mark_eV": -5.4, "upper_mark_eV": -2.4}}, "states_at_the_fermi_level_per_eV_per_atom": 0.24, "mean_states_per_eV_per_atom_in_ranges_from_the_fermi_level": {"−1.5 to 0 eV": 0.71, "−0.3 to 0 eV": 0.23, "0 to 0.3 eV": 0.19, "0 to 1.5 eV": 0.42}, "shares_at_the_fermi_level_percent": {"La 5d": 27, "Pd 4d": 21, "La 4f": 3, "Ag 4d": 2, "the rest": 47}, "states_at_the_fermi_level_per_eV_per_atom_of_its_element": {"La 5d": 0.27, "La 4f": 0.026, "Pd 4d": 0.072, "Ag 4d": 0.088}}, "structure": {"cell": {"a": 8.658}, "sites": [["La", "8c", 0.25, 0.25, 0.25], ["Pd", "12d", 0.25, 0, 0.5], ["Pd", "12e", 0.3034, 0, 0], ["Ag", "2a", 0, 0, 0]], "relaxed_in": "r²SCAN", "starting_structure": "a calculated one from the Alexandria database"}, "ground_state": {"method": "r²SCAN", "program": "our DFT code", "energy_above_hull_meV_per_atom": 9, "magnetic_order": "none"}, "notes_on_the_results": {"notes": ["Within 1.5 eV of the Fermi level the density of states, per eV and atom and averaged over about 0.1 eV, is highest (2.38) at the lower end of that range. Within 1.5 eV of the Fermi level it is lowest (0.081) at +0.35 eV.", "The rest of the states lies in shells that aren't named, such as most elements' outer s, or in no orbital, as between the atoms. At the Fermi level it is so large that the named shells are a poor description. Most metals' empty p shells aren't projected on, so their neighbours' counts and shares take in part of that weight."]}, "run_times": {"this_property": ["Our DFT code, r²SCAN single point with density of states (17 atoms, 6×6×6 k-mesh, 11×11×11 k-mesh for the density of states): 26 s on 16 vCPUs (AMD EPYC)."]}}